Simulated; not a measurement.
{"formula": "La2NiSe", "space_group": "Cmcm", "property": "plasma frequency and Fermi velocity", "method": {"name": "r²SCAN+rVV10", "program": "The DFT code and BoltzTraP2 26.3.1", "known_error": "In our tests on 28 metals, its plasma frequencies missed the measured ones by 13% in the median and were mostly too high, most of all in the magnets Fe and FeSn, at 1.7 and 2.6 times the measured."}, "notes": ["BoltzTraP2 interpolated the bands from 1224 irreducible k-points. The sums over the Fermi surface are at 300 K, without spin–orbit coupling. The plasma frequency is Drude's, unscreened. All electrons are taken to have one mean free path λ, which isn't calculated. Correlations that make electrons heavier are left out."], "structure": {"cell": {"a": 4.059, "b": 23.199, "c": 4.389}, "sites": [["La", "4c", 0, 0.0583, 0.25], ["La", "4c", 0, 0.3203, 0.25], ["Ni", "4c", 0, 0.4666, 0.25], ["Se", "4c", 0, 0.1895, 0.25]], "relaxed_in": "r²SCAN+rVV10", "starting_structure": "a calculated one from the Alexandria database"}, "values": {"plasma_frequency_eV": 2.51, "rms_fermi_velocity_1e5_m_per_s": 3.22, "resistivity_times_mean_free_path_1e-16_ohm_m2": 26.8, "lowest_plasma_frequency_eV": 1.35, "highest_plasma_frequency_eV": 3.22, "resistivity_times_mean_free_path_along_best_axis_1e-16_ohm_m2": 16.5, "resistivity_times_mean_free_path_along_worst_axis_1e-16_ohm_m2": 78.2}, "ground_state": {"method": "r²SCAN+rVV10", "program": "dft", "energy_above_hull_meV_per_atom": 72, "magnetic_order": "none"}, "notes_on_the_results": {"notes": ["The plasma frequency is 3.22 eV along c, 2.60 along a and 1.35 along b, with a root mean square of 2.51. On their own k-mesh, these sums have 0.60 states per eV and atom at the Fermi level.", "The resistivity times λ is 16.5 × 10⁻¹⁶ Ω m² along c, 25.9 along a and 78.2 along b, with a harmonic mean of 26.8."]}, "run_times": {"this_property": ["r²SCAN+rVV10 single point with band energies, 7 runs (8 atoms, 240 k-points): from 13 s (bands at 85 k-points) to 39 s (bands at 1,224 k-points) on 16 vCPUs, summing to 2.6 min.", "BoltzTraP2, band interpolation and Boltzmann transport, 4 runs (8 atoms, 5 bands): from 3 s (85 irreducible k-points) to 8 s (1,224 irreducible k-points) on 4 vCPUs (Intel Xeon), summing to 17 s.", "Together these used 44 vCPU-minutes."]}}